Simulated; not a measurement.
{"formula": "BaWF7", "space_group": "P2_1/c", "property": "Bader charges", "method": {"name": "r²SCAN+U (U = 3 eV on W), with Bader's analysis of the density", "program": "our DFT code", "known_error": "In our tests on over 100 crystals, our DFT code's and VASP's mean charges of an element differed by 0.01 e in the median, and by about 0.3 e at most, in perchlorates, where our DFT code's match a calculation with all the electrons."}, "notes": ["Sites are numbered by element in the order of the structure's list, and are given only where an element's atoms differ by 0.05 e or more.", "A Bader charge is not an oxidation state: in a salt it's usually smaller, and in an alloy it also counts how the atoms share the space.", "Our own script averages the atoms' charges, and gives any maximum of the density on a bond between two like atoms of a non-metal or metalloid to those atoms.", "The values leave out spin–orbit coupling.", "The remaining notes are on the crystal's structure and ground state.", "The gap in r²SCAN+U may be too narrow, but a U on Mo or W can also open a gap in a crystal that is really a metal.", "The magnetic orders were compared without spin–orbit coupling, which is strong on W, and can change which is lowest.", "r²SCAN+U can choose the wrong magnetic order, or give one to a crystal that really has none.", "A U can give moments to a compound with one d electron that really has none, as it does the metal SrVO₃, and VO₂, whose ions really pair."], "caution": "The crystal's structure or ground state is in some doubt; see the notes after the results.", "values": {"mean_charges_e": {"Ba": 1.75, "W": 3.19, "F": -0.71}, "charges_of_unlike_sites_e": {"F1": -0.68, "F2": -0.81, "F3": -0.67, "F4": -0.71, "F5": -0.65, "F6": -0.71, "F7": -0.71}, "mean_basin_volumes_Å3": {"Ba": 24.6, "W": 9.4, "F": 14.9}}, "structure": {"cell": {"a": 5.453, "b": 9.917, "c": 10.248, "beta": 92.09}, "sites": [["Ba", "4e", 0.1938, 0.1718, 0.0079], ["W", "4e", 0.3316, 0.6034, 0.1854], ["F", "4e", 0.0535, 0.6953, 0.2434], ["F", "4e", 0.1084, 0.539, 0.6196], ["F", "4e", 0.179, 0.0566, 0.6248], ["F", "4e", 0.2686, 0.6976, 0.0225], ["F", "4e", 0.3802, 0.0328, 0.378], ["F", "4e", 0.3881, 0.541, 0.3627], ["F", "4e", 0.4679, 0.2447, 0.7612]], "relaxed_in": "r²SCAN+U (U = 3 eV on W)", "starting_structure": "a calculated one from the Materials Project"}, "ground_state": {"method": "r²SCAN+U", "program": "our DFT code", "energy_above_hull_meV_per_atom": 89, "magnetic_order": "ferromagnetic", "kind_of_order_is_decided_in_this_method": false}, "notes_on_the_results": {"notes": ["The remaining notes are on the crystal's structure and ground state.", "The crystal lies 89 meV per atom above another structure of this formula, one built by analogy with a form of SrTaF₇, in space group P2_1/m.", "The magnetic order is undecided, since the lowest states are too close to rank with confidence."]}, "run_times": {"this_property": ["Our DFT code, r²SCAN+U single point with Bader charges (36 atoms, 72 k-points, spin-polarised): 90 s on 16 vCPUs (AMD EPYC)."]}}